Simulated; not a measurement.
{"formula": "C15H14N4O", "space_group": "P2_1", "property": "band gap", "method": {"name": "HSE06, without phonons or spin–orbit coupling, but for the values that name the coupling", "program": "dft", "known_error": ""}, "notes": ["Coordinates of k are in the reciprocal axes of the conventional cell."], "caution": "The crystal's structure or ground state is in some doubt; see the notes after the results.", "structure": {"cell": {"a": 8.621, "b": 9.027, "c": 8.956, "beta": 110.04}, "sites": [["C", "2a", -0.0517, -0.0017, 0.6194], ["C", "2a", 0.0949, 0.5, 0.9902], ["C", "2a", 0.0047, 0.4636, 0.8349], ["C", "2a", 0.1223, 0.9009, -0.0738], ["C", "2a", 0.0312, 0.4698, 0.1111], ["C", "2a", 0.1497, 0.8925, 0.2063], ["C", "2a", 0.2098, 0.8631, 0.0822], ["C", "2a", 0.2329, 0.8548, 0.372], ["C", "2a", 0.3244, 0.2578, 0.7527], ["C", "2a", 0.3784, 0.7862, 0.4402], ["C", "2a", 0.4028, 0.3426, 0.6739], ["C", "2a", 0.3959, 0.1936, 0.1565], ["C", "2a", 0.3997, 0.2208, 0.3085], ["C", "2a", 0.5073, 0.6114, 0.3024], ["C", "2a", 0.4383, 0.702, 0.8342], ["H", "2a", -0.1336, 0.0567, 0.5162], ["H", "2a", 0.1763, 0.8793, 0.8357], ["H", "2a", 0.3295, 0.8129, 0.1064], ["H", "2a", 0.0541, 0.4912, 0.7418], ["H", "2a", -0.0418, 0.8815, 0.5905], ["H", "2a", -0.0711, 0.5484, 0.3427], ["H", "2a", 0.2142, 0.5532, 0.0206], ["H", "2a", 0.1677, 0.8815, 0.453], ["H", "2a", 0.2312, 0.2919, 0.8009], ["H", "2a", 0.2893, 0.1673, 0.0547], ["H", "2a", 0.3963, 0.4581, 0.6424], ["H", "2a", 0.3031, 0.2264, 0.359], ["H", "2a", 0.4325, 0.5182, 0.3114], ["H", "2a", 0.3885, 0.6836, -0.0722], ["O", "2a", 0.1244, 0.5124, 0.26], ["N", "2a", 0.3373, 0.7327, 0.6878], ["N", "2a", 0.3814, 0.1143, 0.7672], ["N", "2a", 0.4384, 0.7442, 0.6012], ["N", "2a", 0.4889, 0.7479, 0.3611]], "relaxed_in": "r²SCAN+rVV10", "starting_structure": "a measured one from the Crystallography Open Database"}, "values": {"band_gap_eV": 3.34, "gap_type": "indirect", "valence_top_at": "Γ", "conduction_bottom_at": "zone-boundary point k = (0.5, 0, 0)", "least_direct_gap_eV": 3.39, "least_direct_gap_at": "Γ", "band_gap_with_spin_orbit_eV": 3.34}, "ground_state": {"method": "r²SCAN+rVV10", "program": "dft", "energy_above_hull_meV_per_atom": 270, "band_gap_eV": 2.64, "magnetic_order": "none"}, "notes_on_the_results": {"notes": ["Spin–orbit coupling doesn't change the gap in r²SCAN on this structure, and so is taken not to change HSE06's.", "The remaining notes are on the crystal's structure and ground state.", "The crystal's relaxation moved far from the starting structure.", "Its cell's a ends 17% longer than in the measured structure from which it began, which is beyond the usual error."]}, "run_times": {"this_property": ["HSE06 single point with band energies (68 atoms, 20 k-points, bands at 6 k-points): 58 s on 32 vCPUs (Intel Xeon).", "r²SCAN single point, 2 runs (68 atoms): 9 s (16 k-points) and 20 s (60 k-points) on 16 vCPUs (AMD EPYC).", "r²SCAN single point with band energies, 2 runs (68 atoms, 16 k-points): 12 s (bands at 20 k-points) and 98 s (bands at 69 k-points) on 16 vCPUs.", "r²SCAN+SOC single point with band energies (68 atoms, 16 k-points, with a search for the band edges over many further k-points): 1.8 min on 16 vCPUs (AMD EPYC).", "Together these used 97 vCPU-minutes.", "Of these, the runs added for a study of the band edges with spin–orbit coupling (methods run: r²SCAN, r²SCAN+SOC) used 66 vCPU-minutes.", "A calculation may also rest on runs that weren't added for it."]}}